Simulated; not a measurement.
{"formula": "C14H14Cl4O", "space_group": "P-1", "property": "refractive index and optical absorption", "method": {"name": "r²SCAN+rVV10 by independent particles, moved to HSE06's gap, without excitons, local fields, phonons or spin–orbit coupling", "program": "dft", "known_error": "In our tests on three crystals of molecules or rare-gas atoms the refractive index was 6 to 9% too high, partly because their relaxed cells are denser than the measured ones."}, "notes": ["The onsets rest on HSE06's gap, which is too narrow in such crystals, and leave out excitons, which lower a real edge and so take back much of that error, or reverse it. In our two tests, that gap lay 0.3 and 0.4 eV above the measured edge of absorption.", "Coordinates of k are in the reciprocal axes of the conventional cell.", "The remaining notes are on the crystal's structure and ground state.", "In a crystal of molecules, the gap in r²SCAN+rVV10 was typically 35 to 45% narrower than by G₀W₀ in our tests."], "caution": "Some of these results are doubtful; see the notes after them.", "structure": {"cell": {"a": 6.428, "b": 8.648, "c": 11.657, "alpha": 89.19, "beta": 85.07, "gamma": 89.35}, "sites": [["C", "2i", 0.0166, 0.4829, 0.1987], ["C", "2i", 0.0463, 0.1779, 0.2287], ["C", "2i", 0.0588, 0.4477, 0.3223], ["C", "2i", 0.0768, 0.2658, 0.3424], ["C", "2i", 0.2152, 0.4698, 0.1203], ["C", "2i", 0.2589, 0.1786, 0.1569], ["C", "2i", 0.282, 0.5098, 0.3344], ["C", "2i", 0.3092, 0.2375, 0.3676], ["C", "2i", 0.3251, 0.6254, 0.134], ["C", "2i", 0.3314, 0.6563, 0.2635], ["C", "2i", 0.3556, 0.3398, 0.1636], ["C", "2i", 0.3947, 0.0778, 0.3361], ["C", "2i", 0.407, 0.0605, 0.2047], ["C", "2i", 0.408, 0.3684, 0.2921], ["H", "2i", 0.0636, 0.5021, 0.6188], ["H", "2i", 0.0733, 0.7641, 0.8174], ["H", "2i", 0.1823, 0.4521, 0.0312], ["H", "2i", 0.2179, 0.7458, 0.292], ["H", "2i", 0.2428, 0.718, 0.0911], ["H", "2i", 0.3033, 0.5308, 0.4245], ["H", "2i", 0.294, -0.0094, 0.3798], ["H", "2i", 0.3668, 0.9441, 0.1811], ["H", "2i", 0.4242, 0.6225, 0.702], ["H", "2i", 0.4357, 0.9171, 0.8347], ["H", "2i", 0.4853, 0.6975, 0.2808], ["H", "2i", 0.4833, 0.6167, 0.0919], ["H", "2i", 0.4511, 0.936, 0.6327], ["H", "2i", 0.5018, 0.3389, 0.1083], ["O", "2i", 0.1516, 0.4742, 0.831], ["Cl", "2i", 0.0495, 0.0155, 0.751], ["Cl", "2i", 0.1122, 0.7926, 0.5456], ["Cl", "2i", 0.2203, 0.1346, 0.0096], ["Cl", "2i", 0.3447, 0.2669, 0.5178]], "relaxed_in": "r²SCAN+rVV10", "starting_structure": "a measured one from the Crystallography Open Database"}, "values": {"refractive_index_at_long_wavelengths": 1.71, "electronic_permittivity": 2.93, "refractive_index_at_589_nm": 1.73, "refractive_index_at_589_nm_by_polarisation": {"at 36° from b": 1.7, "at 36° from a": 1.73, "at 3° from c": 1.77}, "birefringence_at_long_wavelengths": 0.065, "birefringence_at_589_nm": 0.068, "abbe_number": 59, "onset_of_direct_absorption_at_1_per_μm_eV": 6.05, "onset_above_band_gap_eV": 1.06, "onset_of_direct_absorption_at_10_per_μm_eV": 6.99, "direct_absorption_at_589_nm_per_μm": 0, "efficiency_of_an_ideal_solar_cell_0.5_μm_thick_by_direct_absorption_percent": 0.0}, "ground_state": {"method": "r²SCAN+rVV10", "program": "dft", "energy_above_hull_meV_per_atom": 161, "magnetic_order": "none"}, "notes_on_the_results": {"notes": ["Every transition is moved up by 1.29 eV, which makes the least direct gap 5.05 eV, as in HSE06. The band gap in HSE06 is 4.99 eV, and without phonons nothing is absorbed between the two.", "The transition across r²SCAN+rVV10's least direct gap, at the zone-boundary point k = (0.5, 0.5, 0), is forbidden or nearly so: its Kane energy 2|p|²/m is under 0.01 eV. No transition at that point up to 3.0 eV higher has a mean Kane energy of 1 eV.", "Direct absorption that is under 1 per μm, but can still matter in a thick piece, begins at the least direct gap of 5.05 eV.", "Some polarisation reaches 1 per μm at 5.11 eV, but from 5.27 to 5.81 eV none does, and only at 6.31 eV do they all. The first polarisation lies at 33° from c and the last at 36° from b, 84° apart. In between, the strongest absorption falls back to 0.00 per μm, at 5.58 eV.", "Up to 12 eV, the mean ε₂, smoothed by 0.1 eV, has a peak of 3.7 at 10.2 eV.", "A weaker band lies below the main absorption, and the onset at 1 per μm may be either's."]}, "run_times": {"this_property": ["HSE06 single point with band energies (66 atoms, 12 k-points, bands at 6 k-points): 80 s on 32 vCPUs (Intel Xeon).", "r²SCAN+rVV10 single point with independent-particle optics (66 atoms, 30 k-points, 262 bands, k·p interpolation between the k-points): 71 s on 16 vCPUs (AMD EPYC).", "r²SCAN+rVV10 single point with independent-particle optics (66 atoms, 30 k-points, 1 k-point for the optics, 99 empty bands): 33 s on 16 vCPUs (Intel Xeon).", "Together these used 70 vCPU-minutes."]}}